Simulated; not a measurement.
{"formula": "SrCaCdO2Cl2", "space_group": "Cm", "property": "relaxed structure and formation energy", "method": {"name": "r²SCAN", "program": "dft", "known_error": "On oxides and halides in our tests, it missed measured formation enthalpies by 0.07 eV per atom and volumes by 1% on average. Its competing phases and elements may have used any of our builds. Put on one zero, their energies agreed within 0.13 meV per atom in nine of ten, but about one magnetic run in fifty ended in another state."}, "notes": ["The hull is built from a list of measured and predicted phases of these elements, in the same method. Most of those were relaxed by a learned potential and then loosely by DFT, which in a few left the potential's cell as it was.", "A label such as O1 counts that element's sites, in the structure's order.", "Our list of phases has no other structure of this formula, so none was compared.", "The gap in r²SCAN is typically 20 to 30% too narrow, by our tests."], "values": {"formation_energy_eV_per_atom": -2.433, "energy_above_hull_meV_per_atom": 77, "cohesive_energy_eV_per_atom": 4.32, "band_gap_eV": 3.84, "gap_is_direct": false, "least_direct_gap_eV": 4.13, "density_g_per_cm3": 3.91, "volume_Å3_per_atom": 20.81, "magnetic_order": "none", "dimensions_of_bonding": 3, "is_polar": true, "nearest_neighbours_Å": {"Cd–O": 2.03, "Ca–O": 2.27, "Sr–O": 2.4, "Cd–Cl": 2.93, "Ca–Cl": 2.96}, "neighbours": {"Sr": "3 O at 2.40 Å, 5 Cl (2 at 3.04, 1 at 3.30 and 2 at 3.66 Å) and 2 Ca at 3.57 Å", "Ca": "3 O at 2.27 Å and 3 Cl (1 at 2.96 and 2 at 3.06 Å)", "Cd": "2 O at 2.03 and 2.04 Å (178° apart) and 4 Cl (2 at 2.93 and 2 at 3.08 Å) [CdO₂Cl₄ octahedron, uneven bonds, angles 78 to 99°]", "O1": "1 Cd at 2.04 Å, 2 Ca at 2.27 Å and 1 Sr at 2.40 Å", "O2": "1 Cd at 2.03 Å, 1 Ca at 2.27 Å and 2 Sr at 2.40 Å", "Cl1": "2 Cd at 2.93 Å, 1 Ca at 2.96 Å and 2 Sr at 3.04 Å", "Cl2": "2 Ca at 3.06 Å, 2 Cd at 3.08 Å and 3 Sr (1 at 3.30 and 2 at 3.66 Å)"}, "shortest_distances_of_other_pairs_Å": {"Ca–Cd": 3.57, "Sr–Cd": 3.69, "Sr–Sr": 3.87, "Ca–Ca": 3.87, "Cd–Cd": 3.87}, "lowest_mixture_of_other_formulas": [{"formula": "SrCl2", "space_group": "Fm-3m", "share_of_atoms": 0.429, "formation_energy_eV_per_atom": -2.853, "structure_is_from": "the Materials Project"}, {"formula": "Ca3Cd2O5", "space_group": "C2/m", "share_of_atoms": 0.286, "formation_energy_eV_per_atom": -2.449, "structure_is_from": "OQMD"}, {"formula": "Ca2Cd3O5", "space_group": "C2/m", "share_of_atoms": 0.286, "formation_energy_eV_per_atom": -2.057, "structure_is_from": "OQMD"}], "energy_above_that_mixture_meV_per_atom": 77}, "structure": {"cell": {"a": 12.408, "b": 3.874, "c": 7.132, "beta": 121.8}, "sites": [["Sr", "2a", 0, 0, 0], ["Ca", "2a", 0.4189, 0, 0.523], ["Cd", "2a", 0.202, 0, 0.7465], ["O", "2a", 0.022, 0, 0.6847], ["O", "2a", 0.3795, 0, 0.7995], ["Cl", "2a", 0.6059, 0, 0.3853], ["Cl", "2a", 0.7827, 0, 0.1348]], "relaxed_in": "r²SCAN", "before_relaxation": {"source": "a calculated one from the Open Quantum Materials Database", "space_group": "Cm", "cell": {"a": 12.237, "b": 3.85, "c": 7.341, "beta": 122.54}, "sites": [["Sr", "2a", 0, 0, 0], ["Ca", "2a", 0.3915, 0, 0.5178], ["Cd", "2a", 0.1888, 0, 0.7417], ["O", "2a", 0.0001, 0, 0.6648], ["O", "2a", 0.3748, 0, 0.81], ["Cl", "2a", 0.6162, 0, 0.3893], ["Cl", "2a", 0.7672, 0, 0.1172]]}}, "notes_on_the_results": {"notes": ["DFT reaches this structure both by itself and after a learned potential has taken the relaxation's first steps. No distortion of lower symmetry was looked for, except any that an order of spins or orbitals brings, so the crystal may be unstable against one.", "Through its 3 O and 5 Cl, Sr shares faces with 2 Sr and 1 Cd, edges with 5 Ca and 3 Cd, and corners with 4 Sr, 2 Ca and 4 Cd. Through its 3 O and 3 Cl, Ca shares edges with 5 Sr, 2 Ca and 3 Cd, and corners with 2 Sr and 3 Cd. Through its 2 O and 4 Cl, Cd shares a face with 1 Sr, edges with 3 Sr, 3 Ca and 2 Cd, and corners with 4 Sr and 3 Ca.", "The formation energy is relative to fcc Sr (ferromagnetic in r²SCAN, unlike the real metal; the moments lower that metal by about 8 meV per Sr atom), fcc Ca, hcp Cd, O₂ molecules and Cl₂ molecules.", "No moments survive from a start with parallel spins.", "The band gap is indirect, from a point near k = (0.92, 0, 0.08) to Γ. The least direct gap lies at Γ. Here k is in the reciprocal axes of the conventional cell."]}, "run_times": {"relaxation_and_ground_state": ["The learned potential PET-MAD, first guess at the structure, which DFT may not use (7 atoms): 13 s on 4 vCPUs (Intel Xeon).", "r²SCAN single point, 3 runs (7 atoms): from 12 s (60 k-points, spin-polarised) to 23 s (288 k-points) on 4 vCPUs (Intel Xeon), summing to 49 s.", "r²SCAN relaxation, 2 runs (7 atoms): 23 s (72 k-points, 6 steps) and 23 s (45 k-points, 8 steps) on 4 vCPUs (Intel Xeon).", "r²SCAN single point with band energies, 2 runs (7 atoms, 72 k-points): 17 s (bands at 10 k-points) and 27 s (bands at 112 k-points) on 4 vCPUs (Intel Xeon).", "Together these used 10 vCPU-minutes."]}}